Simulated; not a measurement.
{"formula": "Ta9NbO25", "space_group": "I-4", "property": "second-order optical susceptibility", "method": {"name": "r²SCAN perturbation theory to third order, for the electrons at low frequency with the ions held", "program": "The DFT code, with our own scripts for the figures over directions", "known_error": "In our tests on 17 crystals with gaps over 1.5 eV in r²SCAN, a main entry was typically 15% from the one measured with infrared light and at worst 3 times it, in NaNO₂, and small entries were far rougher."}, "notes": ["The response has local fields but no excitons, and keeps r²SCAN's own gap, which is about 3.4 eV on its k-mesh, though a mesh can miss the band edges.", "d is half of χ⁽²⁾, in Voigt's notation with x, y and z along a, b and c. Symmetry, and Kleinman's at low frequency, gives the entries that aren't listed, and all change sign in the inverted crystal.", "A powder's d is Kurtz and Perry's root mean square over orientations, which ignores phase matching. The largest d is a size, without its sign.", "Miller's ratio is the powder's d over the cube of the mean linear susceptibility.", "The values leave out spin–orbit coupling.", "The remaining notes are on the crystal's structure and ground state.", "In a wide-gap oxide of Ti, V, Nb, Ta, Mo or W, the gap in r²SCAN is typically 0 to 15% below the measured edge of absorption, by our tests."], "structure": {"cell": {"a": 15.835, "c": 3.821}, "sites": [["Ta", "2a", 0, 0, 0], ["Ta", "8g", 0.1008, 0.22, 0.0051], ["Ta", "8g", 0.1207, 0.6795, 0.9912], ["Nb", "2c", 0, 0.5, 0.25], ["O", "2b", 0, 0, 0.5], ["O", "8g", 0.0129, 0.7217, 0.9999], ["O", "8g", 0.0507, 0.1157, 0.0031], ["O", "8g", 0.0598, 0.4221, 0.5085], ["O", "8g", 0.1124, 0.2517, 0.5048], ["O", "8g", 0.1497, 0.6606, 0.4936], ["O", "8g", 0.177, 0.7859, 0.9957]], "relaxed_in": "r²SCAN", "starting_structure": "a guess, made by putting other elements into another crystal's structure, and relaxing or resizing it with learned potentials"}, "values": {"powder_d_pm_per_V": 1.04, "largest_d_with_pump_and_harmonic_polarised_alike_pm_per_V": 1.42, "light_polarised_for_that_d": "at θ = 55° from z and φ = 42° from x", "d_pm_per_V": {"d14": -1.23, "d31": -0.12}, "refractive_indices_for_light_polarised": {"across c": 2.181, "along c": 2.114}, "miller_ratio_pm_per_V": 0.021}, "ground_state": {"method": "r²SCAN", "program": "dft", "energy_above_hull_meV_per_atom": 0, "magnetic_order": "none"}, "run_times": {"this_property": ["r²SCAN DFPT Raman tensors and χ⁽²⁾ with their ground state (35 atoms, 10 k-points, 40-point k-mesh for the density and further k-points of its own for the field's response): 4.8 min on 16 vCPUs (AMD EPYC)."]}}